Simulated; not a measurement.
{"formula": "KScS2", "space_group": "P6_3/mmc", "property": "effective masses", "method": {"name": "r²SCAN without spin–orbit coupling or phonons, as the bare bands' conductivity masses, averaged over each edge's carriers at 300 K", "program": "The DFT code and BoltzTraP2 26.3.1", "known_error": "In our tests against HSE06 with spin–orbit coupling, r²SCAN's mean masses were 8% off for the electrons of 12 semiconductors and 13% off for the holes of nine, which were mostly too light."}, "notes": ["A carrier's mass is the harmonic mean over directions.", "The distance to the next band is the least at one k-point, among the states within 0.1 eV of the edge.", "Values are capped at 50 mₑ. A heavier mass is only rough, and the interpolation's noise can make it far too light.", "The remaining notes are on the crystal's structure and ground state.", "The gap in r²SCAN is typically 20 to 30% too narrow, by our tests."], "structure": {"cell": {"a": 3.822, "c": 14.545}, "sites": [["K", "2c", "1/3", "2/3", 0.25], ["Sc", "2a", 0, 0, 0], ["S", "4f", "1/3", "2/3", 0.5964]], "relaxed_in": "r²SCAN", "starting_structure": "a calculated one from the Alexandria database"}, "values": {"electron_mass_mₑ": 0.79, "electron_masses_by_direction_mₑ": {"in the ab plane": 0.7, "along c": 1.1}, "electron_density_of_states_mass_mₑ": 1.9, "effective_density_of_conduction_states_at_300_K_per_cm3": 6.7e+19, "conduction_bottom_at": "M", "distance_to_the_next_conduction_band_eV": 0.15, "hole_mass_mₑ": 0.84, "hole_masses_by_direction_mₑ": {"in the ab plane": 0.56, "along c": "over 50"}, "hole_density_of_states_mass_mₑ": 2.7, "effective_density_of_valence_states_at_300_K_per_cm3": 1.1e+20, "valence_top_at": "Γ", "distance_to_the_next_valence_band_eV": 0.0}, "ground_state": {"method": "r²SCAN", "program": "dft", "energy_above_hull_meV_per_atom": 0, "magnetic_order": "none"}, "notes_on_the_results": {"notes": ["Holes, whose edge lies at Γ: 0.56 mₑ in the ab plane and 70 along c, with a harmonic mean of 0.84. Their density-of-states mass, with all bands and valleys, is 2.72 mₑ. Two bands meet at the edge, to within 5 meV."]}, "run_times": {"this_property": ["r²SCAN single point with band energies, 3 runs (8 atoms, 72 k-points): from 7 s (bands at 32 k-points) to 15 s (bands at 150 k-points) on 4 vCPUs (Intel Xeon), summing to 36 s.", "r²SCAN single point with band energies, 3 runs (8 atoms, 72 k-points): from 10 s (bands at 320 k-points) to 20 s (bands at 232 k-points) on 16 vCPUs (Intel Xeon), summing to 41 s.", "BoltzTraP2, band interpolation and Boltzmann transport (8 atoms, 7 bands, 477 irreducible k-points): 36 s on 4 vCPUs (AMD EPYC).", "Together these used 16 vCPU-minutes."]}}